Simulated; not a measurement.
{"formula": "BaCo2V2O8", "space_group": "R-3", "property": "magnetic ground state among collinear orders", "method": {"name": "r²SCAN+U (U = 2.3 eV on Co and 1 eV on V)", "program": "dft", "known_error": "On oxides and halides with a U in our tests, it told rightly whether a magnet has a net moment or is an antiferromagnet in 158 of 184, missed measured ordered moments by 0.3 μB on average, and gave an order to 10 of 11 that really have none. Its competing phases and elements may have used one too. Put on one zero, their energies agreed within 0.13 meV per atom in nine of ten, but about one magnetic run in fifty ended in another state."}, "notes": ["The moments are spins alone, and a site's is that within a sphere whose radius is about 0.4 of its atom's shortest bond.", "In our tests on oxides, the gap in r²SCAN with a U missed measured ones by 0.5 eV on average, and was about as often too wide as too narrow."], "caution": "Some of these results are doubtful; see the notes after them.", "structure": {"cell": {"a": 5.077, "c": 22.474}, "sites": [["Ba", "3a", 0, 0, 0], ["Co", "6c", 0, 0, 0.1714], ["V", "6c", 0, 0, 0.4238], ["O", "6c", 0, 0, 0.35], ["O", "18f", 0.014, 0.3323, 0.1135]], "relaxed_in": "r²SCAN+U (U = 2.3 eV on Co and 1 eV on V)", "starting_structure": "a calculated one from the Open Quantum Materials Database"}, "values": {"magnetic_order": "antiferromagnetic", "kind_of_order_is_decided_in_this_method": true, "net_moment_μB_per_formula_unit": 0.0, "site_moments_μB": {"Co": [2.59, -2.59]}, "list_of_orders": [{"order": "the ground state's order (spins opposed in all of the Co–Co pairs at 2.94 Å and all at 7.71 Å)", "energy_meV_per_magnetic_atom": -7.2}, {"order": "spins opposed in all of the Co–Co pairs at 2.94 Å and none at 7.71 Å", "energy_meV_per_magnetic_atom": -7.2}, {"order": "spins opposed in 2/3 of the Co–Co pairs at 2.94 Å and all at 7.71 Å", "energy_meV_per_magnetic_atom": -6.3}, {"order": "spins opposed in 2/3 of the Co–Co pairs at 2.94 Å and none at 7.71 Å", "energy_meV_per_magnetic_atom": -6.3}, {"order": "parallel spins", "energy_meV_per_magnetic_atom": 0}]}, "ground_state": {"method": "r²SCAN+U", "program": "dft", "energy_above_hull_meV_per_atom": 8}, "notes_on_the_results": {"notes": ["By their coarse meshes of k-points, the list's energies can be several meV off.", "The crystal lies 8 meV per atom above another structure of this formula, a measured one (COD 1560796) in space group I4_1/acd.", "Spins are opposed in all of the Co–Co pairs at 2.94 Å. The spins form alternating (101) layers, 1.5 to 2.8 Å apart.", "This is the lowest state found from nine collinear starts. The list's distances and energies, per Co, are from rougher runs with fewer k-points, on the structure relaxed from parallel spins. With the full k-points, and relaxed only where that promised a gain, this state lies 7.2 meV per Co below parallel spins. Relaxing this order promised next to no gain, so its structure is the one to which the parallel start relaxed. The list leaves out further states, from −3.6 up.", "The electrons with a U may settle in several states, and this is the lowest that a search found in this cell."]}}